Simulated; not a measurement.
{"formula": "Y3Mg3AgGa2", "space_group": "P-62m", "property": "orbital make-up of the electronic states", "method": {"name": "r²SCAN, with Löwdin's projections of the states", "program": "our DFT code", "known_error": "In our tests on 61 crystals, our DFT code and VASP agreed within 0.05 eV on a centre and 1 point on a share nine times in ten, but another choice of orbitals often changes a share by 10 to 60% of itself, and typically moves a centre by 0.1 eV, or by 0.3 for an early metal's d and 0.7 for a metal's p."}, "notes": ["Our DFT code projects the states on free atoms' orbitals, made orthogonal by Löwdin's method, and our own script averages over energy, so counts and shares are approximate.", "A shell's centre is the mean energy of the middle 80% of its filled states, over all its element's atoms, and its marks are the means around their 10% and 90% points. Its count includes its share of the bonds, so a formally empty shell has one too.", "Energies are from the Fermi level, and states are counted down to −12 eV, or −17 for Y 4d, Ga 4s and Ga 4p. A shell may have gaps between its marks, so its centre is a mean and needn't be a level. Weight in a distant band can pull a mark far out, and the centre too.", "Densities of states are of both spins, and are converged to about 5%, except beside narrow peaks and in dips. Those at the Fermi level are averaged over about 0.1 eV, so beside a steep edge they take in its tail.", "The rest of the states lies in shells that aren't named, such as most elements' outer s, or in no orbital, as between the atoms. Most metals' empty p shells aren't projected on, so their neighbours' counts and shares take in part of that weight.", "The d shell of Y is wide enough to take in part of the neighbours' states, so its weight in the filled states and at the Fermi level can be too high."], "values": {"filled_shells": {"Y 4d": {"electrons_per_atom": 2.2, "centre_eV": -1.47, "lower_mark_eV": -5.1, "upper_mark_eV": -0.3}, "Ag 4d": {"electrons_per_atom": 9.8, "centre_eV": -5.28, "lower_mark_eV": -5.5, "upper_mark_eV": -5.1}, "Ga 4s": {"electrons_per_atom": 1.3, "centre_eV": -6.11, "lower_mark_eV": -7.1, "upper_mark_eV": -3.4}, "Ga 4p": {"electrons_per_atom": 3.0, "centre_eV": -1.5, "lower_mark_eV": -3.5, "upper_mark_eV": -0.4}}, "states_at_the_fermi_level_per_eV_per_atom": 0.4, "mean_states_per_eV_per_atom_in_ranges_from_the_fermi_level": {"−1.5 to 0 eV": 0.69, "−0.3 to 0 eV": 0.55, "0 to 0.3 eV": 0.39, "0 to 1.5 eV": 0.45}, "shares_at_the_fermi_level_percent": {"Y 4d": 55, "Ga 4p": 21, "Ag 4d": 1, "the rest": 23}, "states_at_the_fermi_level_per_eV_per_atom_of_its_element": {"Y 4d": 0.66, "Ag 4d": 0.023, "Ga 4s": 0.009, "Ga 4p": 0.38}}, "structure": {"cell": {"a": 7.365, "c": 4.358}, "sites": [["Y", "3f", 0.4222, 0, 0], ["Mg", "3g", 0.7547, 0, 0.5], ["Ag", "1a", 0, 0, 0], ["Ga", "2d", "1/3", "2/3", 0.5]], "relaxed_in": "r²SCAN", "starting_structure": "a calculated one from the Open Quantum Materials Database"}, "ground_state": {"method": "r²SCAN", "program": "our DFT code", "energy_above_hull_meV_per_atom": 0, "magnetic_order": "none"}, "notes_on_the_results": {"notes": ["Within 1.5 eV of the Fermi level the density of states, per eV and atom and averaged over about 0.1 eV, is highest (1.24) at −0.55 eV. It stays above half of that from −0.83 to −0.18 eV. Within 1.5 eV of the Fermi level it is lowest (0.24) at +0.55 eV."]}, "run_times": {"this_property": ["Our DFT code, r²SCAN single point with density of states (9 atoms, 288 k-points, 1,815-point k-mesh for the density of states): 18 s on 16 vCPUs (AMD EPYC)."]}}